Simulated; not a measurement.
{"formula": "C7H10N2O2", "space_group": "P-1", "property": "electric field gradients and quadrupole couplings", "method": {"name": "r²SCAN+rVV10", "program": "dft", "known_error": "In our tests on 74 crystals, 83 quadrupole couplings of various elements lay typically 10% from the measured ones, and within 25% four times in five, though small ones can be far off."}, "notes": ["The gradients are for atoms at rest. Vzz is the tensor's principal value of largest size. A coupling is the size of eQVzz/h, for the isotope's tabulated quadrupole moment Q (Stone, IAEA, INDC(NDS)-0833, 2021). A site's number counts its element's sites in the structure's order.", "Our tests had no ²H, and no ¹⁴N in a molecule. Where water or a CH₃, NH₃ or NH₄ group turns, a measured coupling is an average, and can be far smaller.", "The remaining notes are on the crystal's structure and ground state.", "In a crystal of molecules, the gap in r²SCAN+rVV10 was typically 35 to 45% narrower than by G₀W₀ in our tests."], "caution": "Some of these results are doubtful; see the notes after them.", "structure": {"cell": {"a": 6.9, "b": 7.312, "c": 8.158, "alpha": 97.93, "beta": 93.96, "gamma": 113.92}, "sites": [["C", "2i", 0.0108, 0.1926, 0.3078], ["C", "2i", 0.0737, 0.368, 0.802], ["C", "2i", 0.1102, 0.7461, 0.1305], ["C", "2i", 0.1133, 0.7962, 0.9716], ["C", "2i", 0.2663, 0.2856, 0.1027], ["C", "2i", 0.3177, 0.794, 0.2247], ["C", "2i", 0.4938, 0.7519, 0.4653], ["H", "2i", 0.0704, 0.0829, 0.3407], ["H", "2i", 0.0959, 0.3373, 0.3941], ["H", "2i", 0.1595, 0.8644, 0.6837], ["H", "2i", 0.2703, 0.8589, 0.9316], ["H", "2i", 0.2707, 0.2351, 0.9719], ["H", "2i", 0.3562, 0.4506, 0.1345], ["H", "2i", 0.3444, 0.2164, 0.178], ["H", "2i", 0.3981, 0.0868, 0.5061], ["H", "2i", 0.428, 0.3307, 0.6043], ["H", "2i", 0.4456, 0.6925, 0.5779], ["O", "2i", 0.2969, 0.7216, 0.3688], ["O", "2i", 0.4914, 0.887, 0.1812], ["N", "2i", 0.0463, 0.2216, 0.1371], ["N", "2i", 0.2203, 0.4677, 0.7432]], "relaxed_in": "r²SCAN+rVV10", "starting_structure": "a measured one from the Crystallography Open Database"}, "values": {"sites": {"C1": {"Vzz_1e21_V_per_m2": 3.61, "asymmetry": 0.17}, "C2": {"Vzz_1e21_V_per_m2": -3.61, "asymmetry": 0.02}, "C3": {"Vzz_1e21_V_per_m2": -1.95, "asymmetry": 0.87}, "C4": {"Vzz_1e21_V_per_m2": 3.73, "asymmetry": 0.8}, "C5": {"Vzz_1e21_V_per_m2": 3.42, "asymmetry": 0.15}, "C6": {"Vzz_1e21_V_per_m2": -3.08, "asymmetry": 0.85}, "C7": {"Vzz_1e21_V_per_m2": 5.12, "asymmetry": 0.13}, "H1": {"Vzz_1e21_V_per_m2": 2.74, "asymmetry": 0.08, "isotope": "2H", "quadrupole_coupling_size_MHz": 0.189, "highest_NQR_line_MHz": 0.146}, "H2": {"Vzz_1e21_V_per_m2": 2.68, "asymmetry": 0.07, "isotope": "2H", "quadrupole_coupling_size_MHz": 0.185, "highest_NQR_line_MHz": 0.142}, "H3": {"Vzz_1e21_V_per_m2": 2.72, "asymmetry": 0.1, "isotope": "2H", "quadrupole_coupling_size_MHz": 0.188, "highest_NQR_line_MHz": 0.146}, "H4": {"Vzz_1e21_V_per_m2": 2.61, "asymmetry": 0.08, "isotope": "2H", "quadrupole_coupling_size_MHz": 0.18, "highest_NQR_line_MHz": 0.139}, "H5": {"Vzz_1e21_V_per_m2": 2.73, "asymmetry": 0.07, "isotope": "2H", "quadrupole_coupling_size_MHz": 0.189, "highest_NQR_line_MHz": 0.145}, "H6": {"Vzz_1e21_V_per_m2": 2.76, "asymmetry": 0.07, "isotope": "2H", "quadrupole_coupling_size_MHz": 0.19, "highest_NQR_line_MHz": 0.146}, "H7": {"Vzz_1e21_V_per_m2": 2.77, "asymmetry": 0.08, "isotope": "2H", "quadrupole_coupling_size_MHz": 0.191, "highest_NQR_line_MHz": 0.147}, "H8": {"Vzz_1e21_V_per_m2": 2.75, "asymmetry": 0.1, "isotope": "2H", "quadrupole_coupling_size_MHz": 0.19, "highest_NQR_line_MHz": 0.148}, "H9": {"Vzz_1e21_V_per_m2": 2.61, "asymmetry": 0.11, "isotope": "2H", "quadrupole_coupling_size_MHz": 0.18, "highest_NQR_line_MHz": 0.14}, "H10": {"Vzz_1e21_V_per_m2": 2.69, "asymmetry": 0.1, "isotope": "2H", "quadrupole_coupling_size_MHz": 0.186, "highest_NQR_line_MHz": 0.144}, "O1": {"Vzz_1e21_V_per_m2": 15.8, "asymmetry": 0.43, "isotope": "17O", "quadrupole_coupling_size_MHz": 9.78, "highest_NQR_line_MHz": 2.84}, "O2": {"Vzz_1e21_V_per_m2": -13.5, "asymmetry": 0.27, "isotope": "17O", "quadrupole_coupling_size_MHz": 8.38, "highest_NQR_line_MHz": 2.48}, "N1": {"Vzz_1e21_V_per_m2": -6.64, "asymmetry": 0.03, "Vzz_axis": "at 89° to its shortest bond (to C)", "isotope": "14N", "quadrupole_coupling_size_MHz": 3.28, "highest_NQR_line_MHz": 2.49}, "N2": {"Vzz_1e21_V_per_m2": -7.07, "asymmetry": 0.43, "Vzz_axis": "towards a neighbouring C", "isotope": "14N", "quadrupole_coupling_size_MHz": 3.49, "highest_NQR_line_MHz": 3.0}}}, "ground_state": {"method": "r²SCAN+rVV10", "program": "dft", "energy_above_hull_meV_per_atom": 230, "magnetic_order": "none"}, "notes_on_the_results": {"notes": ["By Löwdin's projections, N1's p orbital along the axis of Vzz holds 1.49 electrons, and the two across it 1.18 each on average; N2's p orbital along the axis of Vzz holds 1.48 electrons, and the two across it 1.14 each on average. These counts move charge from anions to cations, so they compare only between sites with like neighbours, and to about 0.03 electron. In our tests such counts followed large changes of a gradient, but not always those of about 10%.", "Where the asymmetry is near 1, Vzz's sign and axis say little.", "The remaining notes are on the crystal's structure and ground state.", "Its volume ends 9% smaller and its cell's b ends 6% shorter than in the measured structure from which it began. The calculation leaves out thermal and zero-point expansion."]}, "run_times": {"this_property": ["r²SCAN+rVV10 single point with electric field gradients (42 atoms, 120 k-points): 29 s on 16 vCPUs (Intel Xeon).", "r²SCAN+rVV10 single point (42 atoms, 120 k-points): 32 s on 16 vCPUs (Intel Xeon).", "Together these used 16 vCPU-minutes."]}}